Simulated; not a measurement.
{"formula": "Sr(PF6)2", "space_group": "P-4m2", "property": "lattice thermal conductivity", "of": {"temperature_K": 300}, "method": {"name": "the phonons' Boltzmann equation with three-phonon, four-phonon and isotope scattering, and wave-like tunnelling between branches, on forces from r²SCAN+rVV10", "program": "The DFT code, phono3py 4.13 and FourPhonon 1.3, with our own scripts for the force constants", "known_error": "In our tests near 300 K, some in PBEsol, crystals that were too anharmonic for this method or had imaginary modes came out at 0.3 to 4 times the measured value."}, "notes": ["The crystal is taken as perfectly ordered, and any mixing of its elements on one kind of site, as in a solid solution, would usually lower the conductivity, and greatly if their masses differ widely.", "An element's sites are numbered in the order in which the structure lists them.", "Wavevectors q are in the reciprocal axes of the conventional cell.", "The remaining notes are on the crystal's structure and ground state.", "The gap of a halide in r²SCAN+rVV10 is typically 25 to 35% too narrow, by our tests."], "caution": "Some of these results are doubtful; see the notes after them.", "structure": {"cell": {"a": 5.287, "c": 7.304}, "sites": [["Sr", "1a", 0, 0, 0], ["P", "2g", 0, 0.5, 0.2646], ["F", "2g", 0, 0.5, 0.0315], ["F", "2g", 0, 0.5, 0.4773], ["F", "8l", 0.2143, 0.2824, 0.2514]], "relaxed_in": "r²SCAN+rVV10", "starting_structure": "a calculated one, made by putting other elements into a structure from the Materials Project or the Crystallography Open Database and relaxing it with the learned potential PET-OMat"}, "values": {"conductivity_W_per_m_K": null}, "ground_state": {"method": "r²SCAN+rVV10", "program": "dft", "energy_above_hull_meV_per_atom": 3, "magnetic_order": "none"}, "notes_on_the_results": {"notes": ["The conductivity isn't settled, since the calculation gives its phonons a mean width of 32.8% of their frequencies, counting none as over 100%, which is too wide for the method, whose limit is 8%. That width may be the method's error, since the crystal has stiff bonds, with phonons up to 967 cm⁻¹, and where such bonds swing, as in a molecular ion, this method can overstate four-phonon scattering. Without four-phonon scattering, whose calculated rates are unsure once they are so high, the mean width would be 8.0%. The fitted force constants give no imaginary phonon.", "Much of the heat would pass by tunnelling between modes, which this method overestimates in a crystal of weakly bound layers, chains or molecules. The solution itself came to 1.06 W/(m K), as a mean over directions. That and the figures below may be far off, and count as no values. In our tests, crystals that were too anharmonic mostly came out at 0.4 to 0.9 times their measured conductivities, but CuI at 4 times. The force constants were fitted to the forces in 92 randomly displaced supercells, with Born charges found by perturbation theory with r²SCAN.", "By direction, the solution came to 1.06 W/(m K) in the plane of a and b, and 1.07 along c. The lowest isn't settled, since much of it is tunnelling between modes, which this method overestimates across weakly bound layers or chains.", "The heat capacity is 2.17 MJ/(m³ K). In displacements as large as classical thermal motion's, the cubic forces are 13% of the harmonic ones. The strongest bonds set that figure, which says little of a loosely held atom. Over all the modes, most of which carry little heat, the phonons' widths are on average 32.8% of their frequencies, and would be 8.0% without four-phonon scattering. Four-phonon collisions make 64% of the scattering of those that carry the heat.", "Half of the heat is carried by phonons below 40 cm⁻¹, and nine tenths below 829, in a spectrum that reaches 967 and whose widest gap runs from 333 to 456. Half is carried by free paths of over 0.42 nm, in modes that hold 3.3% of the heat capacity. Half is carried by phonons that are faster than 1.2 km/s, and half by those that live longer than 0.46 ps. These medians follow whichever modes still carry the heat, so more scattering can raise them.", "By frequency, in steps of 100 cm⁻¹ from zero, the shares of the heat are 61, 10, 0, 1, 2, 15, 0, 0 and 8%, with 3% above 900. By branch, counted from the lowest at each wavevector, the first 6 carry 24, 22, 4, 4, 3 and 0%, and the other 39 together 44%.", "These are the 8 modes with the largest shares of the heat on this mesh of 567 wavevectors, each with its number of equivalent wavevectors, its frequency, speed and lifetime, and their joint share: branch 2 at q = (1/9, 0, 0), ×4, 13 cm⁻¹, 1.8 km/s, 3.0 ps, 4.6%; branch 1 at q = (1/9, 1/9, 1/7), ×8, 13 cm⁻¹, 1.5 km/s, 2.9 ps, 4.5%; branch 2 at q = (1/9, 0, 1/7), ×8, 12 cm⁻¹, 1.5 km/s, 2.1 ps, 3.5%; branch 2 at q = (0, 0, 1/7), ×2, 11 cm⁻¹, 1.7 km/s, 4.7 ps, 2.8%; branch 1 at q = (0, 0, 1/7), ×2, 11 cm⁻¹, 1.7 km/s, 4.7 ps, 2.8%; branch 1 at q = (1/9, 0, 2/7), ×8, 20 cm⁻¹, 1.6 km/s, 1.7 ps, 2.4%; branch 1 at q = (1/9, 0, 1/7), ×8, 11 cm⁻¹, 1.1 km/s, 2.5 ps, 2.3%; branch 1 at q = (1/9, 0, 0), ×4, 6 cm⁻¹, 0.88 km/s, 5.1 ps, 1.8%. The modes nearest Γ also stand for the longer waves that the mesh misses, so their shares, and those of the lowest frequencies, depend on the mesh. The four-phonon rates are sampled at random, so the lifetime and share of a mode that is scattered mostly that way can be far off.", "It would be 33% higher without four-phonon scattering, the same with one isotope of each element, and the same by relaxation times, which treat every collision as resisting the flow. Tunnelling between modes gives 94% of it, or 1.0 W/(m K), which is left out of the shares of the heat above. In grains of 100 nm, whose walls scatter every phonon, it is 1.06 W/(m K), or 100% as much. That includes 1.0 W/(m K) of tunnelling, which was calculated again with the walls' scattering added to the modes' widths. Of the heat in those grains, tunnelling aside, half is carried below 41 cm⁻¹ and nine tenths below 831, and the lowest three branches carry 48%. Tunnelling isn't calculated again for the mean values without four-phonon scattering and with one isotope of each element, but is held at 1.0 W/(m K).", "By the fitted force constants, the lowest optical mode at Γ is 22 cm⁻¹, with 88% of its kinetic energy on F (47% on F3 and 36% on F2); and the lowest mode of the waves that double the cell, at M, is 14 cm⁻¹, with 97% of its kinetic energy on F (49% on F3 and 36% on F2). Under 40 cm⁻¹ the fit can be off by tens of cm⁻¹, and can hide a weak instability. A mode can be low because its atoms are heavy, so these shares needn't show which atom is held most loosely.", "At 300 K its phonons are strongly damped. Heat then also shifts their frequencies, which is left out, and can change the value by a third or more. The widths and the four-phonon share may be too high, and the conductivity too low, since the crystal has stiff bonds, with phonons up to 967 cm⁻¹, and where such bonds swing, as in a molecular ion, this method can overstate four-phonon scattering.", "Its harmonic spectrum, by frozen waves, leaves it unsettled whether any mode is imaginary. The lowest came out at 16i cm⁻¹ at M."]}, "run_times": {"this_property": ["Drawing of randomly displaced supercells: 2 s on 4 vCPUs (Intel Xeon).", "r²SCAN+rVV10 single point, 90 runs: from 5 s (45 atoms, 2×2×2 k-mesh) to 16 s (75 atoms, 6 k-points) on 16 vCPUs, summing to 14 min.", "r²SCAN+rVV10 single point, 6 runs: from 11 s (45 atoms, 6 k-points) to 22 s (75 atoms, 2 k-points) on 4 vCPUs (AMD EPYC), summing to 1.7 min.", "r²SCAN DFPT permittivity and Born charges with their ground state (15 atoms, 54 k-points, further k-points of its own for the field's response): 12 s on 16 vCPUs (AMD EPYC).", "phono3py and FourPhonon, phonon Boltzmann transport with three-phonon scattering and randomly sampled four-phonon processes, after a fit of force constants to given forces (15 atoms, 567 three-phonon q-points): 3.4 min on 16 vCPUs (AMD EPYC).", "Together these used 4.9 vCPU-hours."]}}